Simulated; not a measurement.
{"formula": "Ag2MgSbSe4", "space_group": "I-4", "property": "magnetic moments under pressure", "method": {"name": "r²SCAN+rVV10, from cells of slightly less and more volume with the shape and atoms relaxed, at 0 K", "program": "dft", "known_error": "In our tests of r²SCAN on three strongly magnetic metals, the net moment's fall with pressure was within 12% of the measured one in two of them, but three times too small in YFe₂, and in 29 crystals whose d ln m/d ln V was 1 or more, another meta-GGA found no magnetic order in half, and typically differed by a factor of two in the rest."}, "notes": ["The values leave out spin–orbit coupling."], "caution": "Some of these results are doubtful; see the notes after them.", "structure": {"cell": {"a": 6.13, "c": 11.778}, "sites": [["Ag", "2a", 0, 0, 0], ["Ag", "2c", 0, 0.5, 0.25], ["Mg", "2b", 0, 0, 0.5], ["Sb", "2d", 0, 0.5, 0.75], ["Se", "8g", 0.244, 0.2475, 0.3778]], "relaxed_in": "r²SCAN+rVV10", "starting_structure": "a calculated one from the Alexandria database"}, "values": {"log_moment_slope_with_log_volume": 7.72, "hydrostatic_bulk_modulus_GPa": 49.1}, "ground_state": {"method": "r²SCAN+rVV10", "program": "dft", "energy_above_hull_meV_per_atom": 123, "magnetic_order": "ferromagnetic", "kind_of_order_is_decided_in_this_method": false}, "notes_on_the_results": {"notes": ["With 2% less and more volume (steps of 0.02 in ln V), and the shape and atoms relaxed, in the same magnetic order, the pressure changes by +1.02 and −0.94 GPa, which is a bulk modulus of 49.1 GPa. Each 1% of volume changes a by 0.23% and c by 0.55%.", "The integral of the spin density's size, which is 0.08 μB per atom, changes by −18.07% when squeezed and by +12.81% when stretched, so d ln m/d ln V is 7.72. The net moment changes by −0.104 and +0.072 μB per formula unit.", "Its elastic constants didn't settle whether the structure is mechanically stable, and these results are for it with its symmetry kept.", "The remaining notes are on the crystal's structure and ground state.", "The magnetic order is undecided, since no order with opposed spins was tried. DFT often gives a metal weak moments that the real one lacks, so this one's may not be real."]}, "run_times": {"this_property": ["r²SCAN+rVV10 relaxation in a fixed cell, 7 runs (8 atoms, 432 k-points, spin-polarised): from 21 s (2 steps) to 2.6 min (3 steps) on 16 vCPUs, summing to 6.6 min."]}}